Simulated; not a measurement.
{"formula": "CaMg14ZnO16", "space_group": "Pmmm", "property": "spin–orbit splittings at the band edges", "method": {"name": "r²SCAN with spin–orbit coupling", "program": "dft", "known_error": "In our tests on 11 semiconductors with no atom heavier than tellurium, r²SCAN's split-off energies were typically 5% under the measured ones (in Carrier and Wei, arXiv:cond-mat/0403409), while its gaps are usually too narrow, and its spin splittings have had only one test against measurement (Sakano et al., arXiv:1205.3005)."}, "notes": ["The bands, and so the gap, were made self-consistent with spin–orbit coupling, with no atom moved.", "The crystal has an inversion, which with time reversal keeps every level twofold, so no band's spins are split.", "But for a few atoms, the crystal's cell is nearly 16 copies of a smaller one. The smaller cell's bands and phonon branches are folded into this one's zone, so a gap may be direct, or a state or mode lie at Γ, only by that folding.", "Coordinates of k are in the reciprocal axes of the conventional cell.", "The remaining notes are on the crystal's structure and ground state.", "The gap in r²SCAN is typically 20 to 30% too narrow, by our tests."], "structure": {"cell": {"a": 4.277, "b": 8.479, "c": 8.517}, "sites": [["Ca", "1a", 0, 0, 0], ["Mg", "1c", 0, 0, 0.5], ["Mg", "1g", 0, 0.5, 0.5], ["Mg", "2o", 0.5, 0.2564, 0], ["Mg", "2p", 0.5, 0.2509, 0.5], ["Mg", "2s", 0.5, 0, 0.2558], ["Mg", "2t", 0.5, 0.5, 0.2508], ["Mg", "4u", 0, 0.2537, 0.2539], ["Zn", "1e", 0, 0.5, 0], ["O", "1b", 0.5, 0, 0], ["O", "1d", 0.5, 0, 0.5], ["O", "1f", 0.5, 0.5, 0], ["O", "1h", 0.5, 0.5, 0.5], ["O", "2m", 0, 0.2627, 0], ["O", "2n", 0, 0.2518, 0.5], ["O", "2q", 0, 0, 0.2635], ["O", "2r", 0, 0.5, 0.2574], ["O", "4v", 0.5, 0.2503, 0.2496]], "relaxed_in": "r²SCAN", "starting_structure": "a calculated one from the Alexandria database"}, "values": {"r²SCAN_gap_without_the_coupling_eV": 4.27, "r²SCAN_gap_with_the_coupling_eV": 4.27, "valence_top_at": "zone-boundary point k = (0.5, 0.5, 0)", "conduction_bottom_at": "Γ", "valence_spin_splitting_meV": 0, "valence_spin_splitting_coefficient_α_eV_Å": 0, "conduction_spin_splitting_meV": 0, "conduction_spin_splitting_coefficient_α_eV_Å": 0}, "ground_state": {"method": "r²SCAN", "program": "dft", "energy_above_hull_meV_per_atom": 42, "magnetic_order": "none"}, "notes_on_the_results": {"notes": ["Without the coupling, neither edge is a threefold level that lies clear of the other bands, so no split-off energy is given."]}, "run_times": {"this_property": ["r²SCAN+SOC single point with band energies (32 atoms, 32 k-points, with a search for the band edges over many further k-points): 29 s on 16 vCPUs (AMD EPYC)."]}}